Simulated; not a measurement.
{"formula": "La3MgCo8", "space_group": "R3m", "property": "plasma frequency and Fermi velocity", "method": {"name": "r²SCAN", "program": "The DFT code and BoltzTraP2 26.3.1", "known_error": "In our tests on 28 metals, its plasma frequencies missed the measured ones by 13% in the median and were mostly too high, most of all in the magnets Fe and FeSn, at 1.7 and 2.6 times the measured."}, "notes": ["BoltzTraP2 interpolated the bands from 290 irreducible k-points. The sums over the Fermi surface are at 300 K, without spin–orbit coupling. The plasma frequency is Drude's, unscreened. All electrons are taken to have one mean free path λ, which isn't calculated. Correlations that make electrons heavier are left out.", "These are the figures of the magnetic order that is given, and can change much with that order.", "The remaining notes are on the crystal's structure and ground state.", "r²SCAN puts the magnetic metals Cr, Fe and Co too low in energy beside many of their compounds, so one that has been made can seem unstable, most of all where that element is among its competing phases.", "r²SCAN can give a metal moments that are too large, or that the real one lacks, and can choose the wrong order."], "values": {"plasma_frequency_eV": 1.68, "rms_fermi_velocity_1e5_m_per_s": 1.68, "resistivity_times_mean_free_path_1e-16_ohm_m2": 33.9, "lowest_plasma_frequency_eV": 1.21, "highest_plasma_frequency_eV": 1.87, "resistivity_times_mean_free_path_along_best_axis_1e-16_ohm_m2": 28.4, "resistivity_times_mean_free_path_along_worst_axis_1e-16_ohm_m2": 55.6, "spin_polarisation_of_current_percent": 15}, "structure": {"cell": {"a": 5.026, "c": 26.643}, "sites": [["La", "3a", 0, 0, 0], ["La", "3a", 0, 0, 0.1247], ["La", "3a", 0, 0, 0.5053], ["Mg", "3a", 0, 0, 0.6241], ["Co", "3a", 0, 0, 0.3012], ["Co", "3a", 0, 0, 0.8144], ["Co", "9b", 0.1683, 0.8317, 0.3933], ["Co", "9b", 0.1586, 0.8414, 0.9008]], "relaxed_in": "r²SCAN", "starting_structure": "a guess, made by putting other elements into a known structure and scaling its cell"}, "ground_state": {"method": "r²SCAN", "program": "dft", "energy_above_hull_meV_per_atom": 127, "magnetic_order": "ferrimagnetic"}, "notes_on_the_results": {"notes": ["The plasma frequency is 1.87 eV in the ab plane and 1.21 along c, with a root mean square of 1.68.", "The resistivity times λ is 28.4 × 10⁻¹⁶ Ω m² in the ab plane and 55.6 along c, with a harmonic mean of 33.9.", "The mean plasma frequency is 1.27 eV for the majority spin and 1.09 eV for the minority spin, which add in squares. In these sums the two spins have 0.21 and 0.41 states per eV and atom, with root-mean-square velocities of 2.21 and 1.34 × 10⁵ m/s. With one relaxation time, the current's spin polarisation is 15%, in favour of the majority spin."]}, "run_times": {"this_property": ["r²SCAN single point with band energies, 5 runs (12 atoms, 512 k-points, spin-polarised): from 18 s (bands at 50 k-points) to 2.6 min (bands at 290 k-points) on 16 vCPUs, summing to 7.3 min.", "BoltzTraP2, band interpolation and Boltzmann transport, 3 runs (12 atoms, 17 bands): from 5 s (50 irreducible k-points) to 6 s (290 irreducible k-points) on 4 vCPUs (AMD EPYC), summing to 16 s.", "Together these used 2.0 vCPU-hours."]}}